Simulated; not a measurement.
{"series": "V adatoms on faces of Co", "what_changes": "the face", "about": "These values are gathered from the members' own records, and the series may have further members that aren't given here. A pair of members is compared in the methods that have both. The methods disagree on it if two put it in opposite orders, each by more than any stated margin, and it's otherwise too close to tell if one is within that margin. Signs are counted likewise. A percentage is null where the mean size is within the margin. Agreement between methods doesn't show that they're right.", "quantities": [{"quantity": "barrier for hopping, in the easiest direction, in eV", "methods_and_checks": ["Plane-wave PAW in the DFT code. Sites and paths were searched on a learned potential that was corrected to each member's first method, and were converged in every semilocal one, while any hybrid's values are single points. A barrier for hopping is the highest saddle on the lowest route that was found from the adatom's lowest site to a copy of it, less that site's energy. On flat faces, mostly of metals, r²SCAN+rVV10's barriers have a median error of 26% against 87 measurements, which misses our mark of 20%."], "members": [{"member": "Co(0001)", "note": "Its own record lists a doubt.", "RPBE": 0.202, "r²SCAN+rVV10": 0.114}, {"member": "Co(10-10)", "note": "Its own record lists a doubt.", "RPBE": 0.134, "r²SCAN+rVV10": 0.031}, {"member": "fcc Co(100)", "note": "Its own record lists a doubt.", "RPBE": 0.441, "r²SCAN+rVV10": 0.238}, {"member": "fcc Co(111)", "note": "Its own record lists a doubt.", "RPBE": 0.226, "r²SCAN+rVV10": 0.115}], "agreement": {"margin": 0.02, "r²SCAN+rVV10 against RPBE": {"on_each_member's_sign": {"agree": 4, "disagree": 0}, "on_each_pair's_order": {"agree": 5, "disagree": 0, "too_close_to_tell": 1}, "mean_difference": -0.126, "mean_absolute_difference_as_percent_of_the_mean_size": 50.3, "mean_absolute_difference_in_changes_between_members_as_percent_of_their_mean_size": 37.4}}}, {"quantity": "adsorption energy, in eV", "methods_and_checks": ["Plane-wave PAW in the DFT code. Sites and paths were searched on a learned potential that was corrected to each member's first method, and were converged in every semilocal one, while any hybrid's values are single points. An adsorption energy is from the clean slab and the free atom, and is negative where the atom binds. Against 26 measured adsorption energies of metal atoms, nearly all on metals, r²SCAN+rVV10's median error is 26% (0.53 eV; always guessing the measured median gives 15%), and it binds too strongly in 21. That misses our mark of 10%."], "members": [{"member": "Co(0001)", "note": "Its own record lists a doubt.", "RPBE": -3.916, "r²SCAN+rVV10": -4.148}, {"member": "Co(10-10)", "note": "Its own record lists a doubt.", "RPBE": -4.249, "r²SCAN+rVV10": -4.33}, {"member": "fcc Co(100)", "note": "Its own record lists a doubt.", "RPBE": -4.059, "r²SCAN+rVV10": -3.677}, {"member": "fcc Co(111)", "note": "Its own record lists a doubt.", "RPBE": -4.042, "r²SCAN+rVV10": -4.31}], "agreement": {"margin": 0.02, "r²SCAN+rVV10 against RPBE": {"on_each_member's_sign": {"agree": 4, "disagree": 0}, "on_each_pair's_order": {"agree": 3, "disagree": 1, "too_close_to_tell": 2}, "mean_difference": -0.0497, "mean_absolute_difference_as_percent_of_the_mean_size": 5.9, "mean_absolute_difference_in_changes_between_members_as_percent_of_their_mean_size": 206.8}}}]}